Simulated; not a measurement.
{"formula": "CaZrS3", "space_group": "Pnma", "property": "refractive index and optical absorption", "method": {"name": "r²SCAN by independent particles, moved to HSE06's gap, without excitons, local fields, phonons or spin–orbit coupling", "program": "dft", "known_error": "In our tests on 54 crystals with direct gaps over 1.2 eV, it missed the refractive index measured below the gap by 3% on average, while Abbe numbers were about a quarter too high, and absorption near the edge was often only half the measured."}, "notes": ["The onsets share the error of HSE06's gap. In our tests on 150 semiconductors to which it gave 1 to 4 eV, HSE06 missed the measured gap by 0.3 eV on average, and was up to about 1 eV too narrow in ionic ones.", "The remaining notes are on the crystal's structure and ground state.", "A crystal with this formula and space group has been made, but this one began from another, predicted structure, and needn't have the same arrangement of atoms.", "The gap in r²SCAN is typically 20 to 30% too narrow, by our tests."], "structure": {"cell": {"a": 7.172, "b": 3.853, "c": 15.087}, "sites": [["Ca", "4c", 0.1246, 0.25, 0.2066], ["Zr", "4c", 0.2582, 0.25, 0.9553], ["S", "4c", 0.0147, 0.25, 0.4074], ["S", "4c", 0.1686, 0.25, 0.7924], ["S", "4c", 0.3747, 0.25, 0.556]], "relaxed_in": "r²SCAN", "starting_structure": "a calculated one from the Alexandria database"}, "values": {"refractive_index_at_long_wavelengths": 2.73, "electronic_permittivity": 7.46, "refractive_index_at_589_nm": 3.11, "refractive_index_at_589_nm_by_polarisation": {"along a": 3.15, "along b": 3.04, "along c": 3.14}, "birefringence_at_long_wavelengths": 0.035, "birefringence_at_589_nm": 0.107, "abbe_number": null, "onset_of_direct_absorption_at_1_per_μm_eV": 2.22, "onset_above_band_gap_eV": 0.16, "onset_of_direct_absorption_at_10_per_μm_eV": 2.54, "direct_absorption_at_589_nm_per_μm": 0, "efficiency_of_an_ideal_solar_cell_0.5_μm_thick_by_direct_absorption_percent": 17.0}, "ground_state": {"method": "r²SCAN", "program": "dft", "energy_above_hull_meV_per_atom": 41, "magnetic_order": "none"}, "notes_on_the_results": {"notes": ["Every transition is moved up by 0.51 eV, which makes the least direct gap 2.13 eV, as in HSE06. The band gap in HSE06 is 2.06 eV, and without phonons nothing is absorbed between the two.", "The transition across r²SCAN's least direct gap, at Γ, is forbidden or nearly so: its Kane energy 2|p|²/m is under 0.01 eV. The first transition at that point whose mean Kane energy is 1 eV or more lies 0.73 eV higher.", "The polarisations' onsets lie close together: their spread, from where one reaches 1 per μm to where all do, is 0.04 eV.", "Up to 9 eV, the mean ε₂, smoothed by 0.1 eV, has peaks of 5.5 at 3.2 eV and 10 at 5.4 eV.", "The mean index rises by 0.4072 from 656 to 486 nm, for an Abbe number of 5.2, which doesn't count, since the crystal absorbs at or near those wavelengths.", "Sunlight (AM1.5G) offers 13.3 mA/cm² above the band gap of 2.06 eV, of which a film 500 nm thick on a mirror, with no reflection at its front, absorbs 10.5 by direct transitions. With only the radiative loss of a perfect absorber with that gap, a film's efficiency would be 17.0%.", "The remaining notes are on the crystal's structure and ground state.", "Another structure of this formula, one from the Materials Project in space group Pnma too but with its atoms arranged differently, lies 13 meV per atom below the crystal."]}, "run_times": {"this_property": ["HSE06 single point with band energies (20 atoms, 24 k-points, bands at 4 k-points): 25 s on 16 vCPUs (AMD EPYC).", "r²SCAN single point with independent-particle optics (20 atoms, 40 k-points, 200 bands, k·p interpolation between the k-points): 95 s on 4 vCPUs (AMD EPYC).", "r²SCAN single point with independent-particle optics (20 atoms, 40 k-points, 1 k-point for the optics, 73 empty bands): 32 s on 4 vCPUs (AMD EPYC).", "Together these used 15 vCPU-minutes."]}}